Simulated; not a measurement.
{"formula": "MnAu2Zn5", "space_group": "I4/mmm", "property": "magnetocrystalline anisotropy and orbital moments", "method": {"name": "r²SCAN with spin–orbit coupling, in the projected form, by second variation, summed by tetrahedra", "program": "dft", "known_error": "On 20 ferromagnetic metals in our tests, given their measured structures and orders, it had the measured easy direction for 16 and the anisotropy constant within a factor of two for 10, but another order can reverse its sign. r²SCAN has no unique form for spins that can tilt. On 60 random magnets with small cells, in the DFT code but with smearing, older PAW data and coarser k-meshes, the spin–orbit part in its multicollinear form, which we trust less, differed from the projected form's by a median of 21%, and had the other sign for 6. In the projected form, second variation came within 10% of self-consistent runs for 56 of the 58 of those that had both."}, "notes": ["With so heavy an element, second variation can be a third off a self-consistent result.", "The anisotropy is for 0 K, and includes the dipolar energy. We haven't tested the orbital moments against measurements.", "An element's sites are numbered as they come in the structure.", "The remaining notes are on the crystal's structure and ground state.", "r²SCAN can give a metal moments that are too large, or that the real one lacks, and can choose the wrong order."], "values": {"anisotropy_constant_MJ_per_m3": 0.31, "anisotropy_energy_meV_per_magnetic_atom": 0.23, "easy_axis": "c", "direction_is_clear_of_the_k_point_error": true, "orbital_moments_μB": {"spins along c": {"Mn": 0.018, "Au": 0.005, "Zn1": -0.003}, "spins along a": {"Mn": 0.009, "Au": 0.009, "Zn1": -0.001}}}, "structure": {"cell": {"a": 3.97, "c": 15.142}, "sites": [["Mn", "2a", 0, 0, 0], ["Au", "4e", 0, 0, 0.234], ["Zn", "2b", 0, 0, 0.5], ["Zn", "8g", 0, 0.5, 0.1187]], "relaxed_in": "r²SCAN", "starting_structure": "a calculated one from the Alexandria database"}, "ground_state": {"method": "r²SCAN", "program": "dft", "energy_above_hull_meV_per_atom": 66, "magnetic_order": "antiferromagnetic"}, "notes_on_the_results": {"notes": ["In the calculated order, spins are parallel out to 7.94 Å, and opposed in all of the Mn–Mn pairs at 8.07 Å and in none at 8.88 Å. The real crystal's pattern can be another.", "Spin–orbit coupling is added to the collinear state by second variation. In r²SCAN the spin moments within atomic spheres are Mn ±3.59, Zn1 ±0.07, Zn2 ±0.04 μB.", "The easy axis is c. Spins at right angles to it, along a, cost 0.233 meV per magnetic atom more, so K = 0.312 MJ/m³, to within about 0.078 from the k-points and how they are summed.", "In meV per magnetic atom, the energy along a less that along c is made of +0.312 from spin–orbit coupling in second variation with smearing, −0.017 from removing the smearing and −0.062 from the dipolar fields between the atoms (without a sample's shape). Half the change in each element's spin–orbit energy is Mn +0.248, Au +0.030, Zn +0.033. That splits what two elements cause together equally between them, and would add up to the first part if second order were exact.", "Orbital moments are means over a site's atoms, projected on orthogonalised (Löwdin) atomic orbitals, in second variation, and positive where parallel to the atom's spin.", "The dipolar part is summed over the spin density of the run without spin–orbit coupling. It leaves out each atom's field on itself, taking an atom to be all the points that lie nearest to it. With touching spheres as the atoms, it would be −0.061 meV per magnetic atom, in place of −0.062.", "In its projected form, r²SCAN sees the spin density only along the direction that is being tested, so a tilt of the spins away from that direction has no exchange field.", "The finest k-mesh has 5,400 points. The directions' energies are summed on it by tetrahedra, which have no smearing but converge more slowly with the k-mesh. The density, the spin and orbital moments and the elements' shares have a Gaussian smearing of 0.1 eV. The PAW data and the cutoff, of 528 eV, are the defaults of the DFT code."]}, "run_times": {"this_property": ["r²SCAN single point (16 atoms, 200 k-points, spin-polarised): 15 s on 8 vCPUs (Intel Xeon).", "NumPy and SciPy, dipolar sum over the spin density: 5 s on 8 vCPUs (Intel Xeon).", "r²SCAN single point with force-theorem magnetic anisotropy, continued from the converged state, 2 runs (16 atoms, 200 k-points, spin-polarised): 3.5 min (1,600-point k-mesh for the non-self-consistent bands) and 7.7 min (5,400-point k-mesh for the non-self-consistent bands) on 8 vCPUs (Intel Xeon).", "Together these used 91 vCPU-minutes."]}}